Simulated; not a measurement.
{"formula": "Si3N4", "space_group": "P31c", "property": "point defect", "of": {"defect": "Cr on Si's site", "site": ["Si", "6c", 0.082, 0.5125, 0]}, "method": {"name": "r²SCAN supercell at one k-point, searched from several starting structures in PBEsol, corrected for its size, and set against HSE06's band edges, with the energies of the states that are stable or nearly so from a larger supercell of 168 atoms", "program": "VASP 6.6.1, with our DFT code for the band edges and the permittivity, and pydefect 0.10.1 for the correction", "known_error": "Twenty-nine levels of Ti to Cu, nearly all in tetrahedral semiconductors, were 0.2 eV from measured ones on average, but both in gaps of over 3.5 eV were 0.8 too high; formation energies were 0.5 eV off for Schottky and Frenkel pairs, nearly all in halides, and a like calculation of neutral oxygen vacancies was 0.8 eV off; those tests had no larger supercell."}, "notes": ["The remaining notes are on the crystal's structure and ground state.", "The gap in r²SCAN is typically 20 to 30% too narrow, by our tests."], "caution": "Some of these results are doubtful; see the notes after them.", "structure": {"cell": {"a": 7.752, "c": 5.62}, "sites": [["Si", "6c", 0.082, 0.5125, 0], ["Si", "6c", 0.0863, 0.8329, 0.2921], ["N", "2a", 0, 0, 0.2927], ["N", "2b", "1/3", "2/3", 0.9444], ["N", "6c", 0.0034, 0.6852, 0.0386], ["N", "6c", 0.0455, 0.3902, 0.2727]], "relaxed_in": "r²SCAN", "starting_structure": "a calculated one from the Materials Project"}, "values": {"host_band_gap_eV": 6.13, "stable_charges": [2, 1, 0, -1, -2], "transition_levels": [{"charges": "+2/+1", "above_valence_band_eV": 0.06, "below_conduction_band_eV": 6.07}, {"charges": "+1/0", "above_valence_band_eV": 0.88, "below_conduction_band_eV": 5.25}, {"charges": "0/-1", "above_valence_band_eV": 3.37, "below_conduction_band_eV": 2.76}, {"charges": "-1/-2", "above_valence_band_eV": 4.86, "below_conduction_band_eV": 1.27}], "formation_energy_with_fermi_level_at_valence_band_top_eV": {"+2": 0.71, "+1": 0.77, "0": 1.66, "-1": 5.03, "-2": 9.89, "-3": 16.11, "-4": 22.79}, "formation_energy_with_fermi_level_in_mid_gap_eV": 1.66, "growth_for_these_energies": {"favours_the_defect": "most", "chemical_potentials_from_elements_at_0_K_eV": {"Cr": -0.69, "Si": -1.61}, "in_equilibrium_with": ["N₂ gas at 1000 K and 1 bar", "solid CrN from the Materials Project"]}, "unpaired_electrons": {"+2": 0, "+1": 1, "0": 2, "-1": 3, "-2": 4}, "capture_of_a_carrier": {"charge_before": -1, "captures": "hole", "zero_phonon_line_eV": 3.37, "relaxation_energy_eV": 0.82, "mean_phonon_energy_meV": 95, "huang_rhys_factor": 8.6, "classical_barrier_to_nonradiative_capture_eV": 1.99, "emission_peak_if_radiative_eV": 2.55, "emission_width_at_300_K_eV": 0.67}}, "ground_state": {"method": "r²SCAN", "program": "our DFT code", "energy_above_hull_meV_per_atom": 0, "magnetic_order": "none"}, "notes_on_the_results": {"notes": ["Charges from +2 to −4 were calculated, in a supercell of 84 atoms whose images lie 9.6 Å apart. There, at one mean-value k-point, away from Γ, VASP relaxed 101 defect structures with PBEsol, and then, with r²SCAN, the best at each charge that the defect held. A relaxation stops, often at its first step in the second functional, once it is predicted to gain under 4 meV more in the first or 8 meV in the second, and that gain is counted. One that runs out of steps may have up to 50 meV left. The size correction (after Kumagai and Oba) uses a static permittivity of 7.6 to 7.8 by axis. Each of two sites of Si had its own search through the charges. The numbers here are for the site Si1, on which the defect costs least in r²SCAN, to within 0.05 eV, at a charge of 0.", "Aligned by the mean electrostatic potential, HSE06's valence-band top lies 0.70 eV below r²SCAN's, and its conduction-band bottom 0.10 eV above r²SCAN's, whose gap is 5.33 eV with the supercell's settings. Unless it is said below, a deep level stays put while those edges move, so its depth changes by that edge's shift.", "With r²SCAN, VASP also relaxed the states that are stable or nearly so in a larger supercell, of 168 atoms whose images lie 13.4 Å apart, and corrected them likewise. That changed their energies by −0.03 eV at +2, −0.02 eV at +1, −0.01 eV at 0, −0.04 eV at −1, −0.09 eV at −2 and −0.12 eV at −3. The results include those changes, while the structures, the relaxation that follows a capture and any other state's energy are the first cell's. Counting from the valence-band top, the first cell alone gave (+2/+1) at 0.05 eV; (+1/0) at 0.88 eV; (0/−1) at 3.40 eV; (−1/−2) at 4.92 eV.", "At a charge of +2, it has 4 N at 1.74 to 1.77 Å, where Si had 4 N at 1.74 Å. At a charge of +1, with one unpaired electron and 82% of the atoms' spin on one Cr, it has 4 N at 1.78 to 1.81 Å, where Si had 4 N at 1.74 Å. At a charge of 0, with two unpaired electrons and 92% of the atoms' spin on one Cr, it has 4 N at 1.81 to 1.91 Å, where Si had 4 N at 1.74 Å. At a charge of −1, with three unpaired electrons and 96% of the atoms' spin on one Cr, it has 4 N at 1.87 to 1.97 Å, where Si had 4 N at 1.74 Å. At a charge of −2, with four unpaired electrons and 96% of the atoms' spin on one Cr, it has 4 N at 1.97 to 2.01 Å, where Si had 4 N at 1.74 Å.", "At a charge of −1 the defect can capture a hole from the valence-band top, which frees 3.37 eV. The atoms then move, by 1.2 amu^½ Å in mass-weighted distance, and give 0.82 eV to phonons, so the emission peaks at 2.55 eV. Of that relaxation, 0.24 eV is the correction for the cell's size, mostly for the ions' polarisation beyond it. The motion and its forces are only those within the cell. By the forces that set off that motion, the phonons' mean energy is 95 meV, and so the Huang–Rhys factor is 8.6. That makes the band 0.66 eV wide at half its height in the cold, and 0.67 eV at 300 K. The two states' parabolas cross 2.0 eV up, which is the classical barrier to capture without light. Any error in HSE06's gap passes into these energies. Stiff modes rule the phonons' mean energy, so the Huang–Rhys factor is a lower bound. This isn't the light of a transition within Cr's own d or f shells, which wasn't calculated. The hole is taken from its band's edge, though by this method it first traps itself in this crystal, by perhaps 0.29 eV, which would lower the zero-phonon line by as much. In our tests in GaN, this method's emission peaks were 0.15 to 0.9 eV too low.", "At a charge of 0 at least one starting structure didn't settle, or rearranged the whole cell, and is left out. Where Cr has a partly filled d or f shell, its levels are less sure, since r²SCAN misplaces such a shell. That near the valence-band top, and at so high a charge, (+2/+1) may not lie in the gap at all, given the error of the correction for the cell's size.", "The levels on the other site are only for information, and are from r²SCAN's energies in the first supercell, counted from HSE06's valence-band top. On Si2 it costs 0.35 eV more in mid-gap, and has (+2/+1) at 0.12 eV; (+1/0) at 1.04 eV; (0/−1) at 3.40 eV; (−1/−2) at 4.59 eV; (−2/−4) at 5.90 eV.", "N₂ is taken as no richer than at 1000 K and 1 bar, and all else is at 0 K. With the Fermi level less than 1.19 eV below the conduction-band bottom its energy is below zero, so it would form until it had pushed the Fermi level back.", "The size correction reaches 3.7 eV in the first supercell, so the energy at a charge of −3 and −4 is less sure. The level (+2/+1) lies inside r²SCAN's own valence band, and would leave the gap if it moved with that edge to HSE06's. By this method, the last hole at a charge of +2 is bound hardly more deeply, if at all, than one that traps itself in the perfect crystal, which gains perhaps 0.29 eV with its self-interaction avoided. So it may belong or pass to the host, and that charge may not be stable. Only the nearest neighbours are listed, so longer bonds may be left out. An element's sites are numbered in the order in which the structure lists them. HSE06 often makes so wide a gap too narrow, by a few tenths of an eV or, in the widest, by over 2 eV, so levels may lie further from one edge or both than is given, and one just inside the true gap may be missed. The edges' error also passes into the formation energies of charged states, and of those with a shallow or localised carrier.", "Another form of this crystal is 3 meV per atom lower, so this one may be unstable to a distortion that this supercell can't hold."]}, "run_times": {"this_property": ["Our DFT code, r²SCAN single point (28 atoms, 36 k-points): 8 s on 4 vCPUs (AMD EPYC).", "Our DFT code, HSE06 single point with band energies (28 atoms, 24 k-points, bands at 1 k-point): 51 s on 16 vCPUs (AMD EPYC).", "Our DFT code, r²SCAN single point with band energies (28 atoms, 80 k-points, bands at 4 k-points): 10 s on 4 vCPUs (AMD EPYC).", "Our DFT code, r²SCAN DFPT Γ-point phonons, permittivity and Born charges with their ground state (28 atoms, 36 k-points, 36-point k-mesh for the density and further k-points of its own for the field's response): 52 s on 16 vCPUs (AMD EPYC).", "pydefect, finite-size charge corrections, 95 runs: 2 to 3 s each on 4 vCPUs (AMD EPYC), summing to 3.4 min.", "Its runs, timed or not, include those on the perfect crystal, and any on an element, but not those behind its hull of competing phases."]}}